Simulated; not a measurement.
{"formula": "BaErCuS3", "space_group": "Cmcm", "property": "Seebeck coefficient against doping and temperature", "of": {"carriers": "electrons"}, "method": {"name": "Boltzmann equation at a constant relaxation time, on HSE06's bands without spin–orbit coupling, as our own script fitted them to its levels and r²SCAN's", "program": "Our DFT code and BoltzTraP2 26.3.1", "known_error": "In our only tests with gaps over 1 eV in r²SCAN, on three oxides and TiCoSb, whose gaps reach 2.2 eV, it fell short of all 14 measured coefficients, typically by a third. Those tests were with spin–orbit coupling."}, "notes": ["BoltzTraP2 interpolated the bands from 167 k-points that symmetry leaves distinct, and misses further points near the edges by about 1 meV.", "Each mass is that of one parabolic band with as many electrons and the same conductivity or Seebeck coefficient.", "The values without an axis are for grains of all orientations side by side.", "While one sign of carrier conducts, the coefficient depends on how the relaxation time changes with energy, and not on its length. The second set of values has scattering in proportion to the density of states, which in doped crystals missed measurements by more, nearly always falling short, and sometimes had the wrong sign.", "The highest power factor is sought among the dopings of 10¹⁷ to 10²¹ per cm³ that give the coefficient the carriers' own sign, and leave the Fermi level within 0.5 eV of the gap.", "Doping only moves the Fermi level in the static crystal's bands, which is crude at 10²¹ per cm³. Phonon drag and polarons are left out, and whether the crystal can be so doped or so heated isn't calculated.", "The remaining notes are on the crystal's structure and ground state.", "Er is calculated as trivalent, with its 4f electrons held in the core, so their moment and levels are left out. Its PAW file is pslibrary's, regenerated with an added f projector that was set by agreement with VASP.", "r²SCAN puts Cu's and Ag's filled d levels too high, so such a compound's gap is typically 0.6 to 1.1 eV too narrow, and can close."], "caution": "Some of these results are doubtful; see the notes after them.", "structure": {"cell": {"a": 3.984, "b": 13.522, "c": 10.139}, "sites": [["Ba", "4c", 0, 0.256, 0.25], ["Er", "4a", 0, 0, 0], ["Cu", "4c", 0, 0.5322, 0.25], ["S", "4c", 0, 0.9351, 0.25], ["S", "8f", 0, 0.3696, 0.562]], "relaxed_in": "r²SCAN", "starting_structure": "a calculated one from the Materials Project"}, "values": {"net_doping_per_cm3": [1e+18, 1e+19, 1e+20, 1e+21], "seebeck_coefficient_microvolt_per_K": {"300 K": [-420, -228, -78, null], "600 K": [-511, -315, -138, null], "900 K": [-565, -368, -181, null]}, "seebeck_coefficient_with_scattering_by_density_of_states_microvolt_per_K": {"300 K": [-371, -184, -52, null], "600 K": [-463, -268, -100, null], "900 K": [-515, -319, -138, null]}, "seebeck_coefficient_by_axis_microvolt_per_K": {"a": {"300 K": [-420, -229, -78, null], "600 K": [-512, -316, -139, null], "900 K": [-567, -370, -184, null]}, "b": {"300 K": [-421, -229, -78, null], "600 K": [-512, -315, -137, null], "900 K": [-564, -367, -180, null]}, "c": {"300 K": [-419, -227, -76, null], "600 K": [-508, -312, -135, null], "900 K": [-560, -363, -176, null]}}, "conductivity_over_relaxation_time_1e18_per_ohm_m_s": {"300 K": [0.054, 0.54, 5.2, null], "600 K": [0.053, 0.53, 5.2, null], "900 K": [0.052, 0.52, 5.1, null]}, "conductivity_over_relaxation_time_by_axis_1e18_per_ohm_m_s": {"a": {"300 K": [0.089, 0.89, 8.7, null], "600 K": [0.088, 0.88, 8.6, null], "900 K": [0.086, 0.86, 8.6, null]}, "b": {"300 K": [0.04, 0.4, 3.9, null], "600 K": [0.039, 0.39, 3.9, null], "900 K": [0.039, 0.39, 3.8, null]}, "c": {"300 K": [0.033, 0.33, 3.1, null], "600 K": [0.032, 0.32, 3.1, null], "900 K": [0.031, 0.31, 3.0, null]}}, "fermi_level_above_the_conduction_band_bottom_eV": {"300 K": [-0.06, 0.01, 0.13, null], "600 K": [-0.18, -0.05, 0.11, null], "900 K": [-0.31, -0.13, 0.09, null]}, "conductivity_mass_in_electron_masses": {"300 K": [0.52, 0.52, 0.54, null], "600 K": [0.53, 0.53, 0.54, null], "900 K": [0.54, 0.54, 0.55, null]}, "seebeck_mass_in_electron_masses": {"300 K": [0.57, 0.57, 0.58, null], "600 K": [0.57, 0.57, 0.58, null], "900 K": [0.58, 0.58, 0.58, null]}, "highest_power_factor_over_relaxation_time_1e10_W_per_m_K2_s": {"300 K": 3.5, "600 K": 9.8, "900 K": 18}, "doping_at_that_power_factor_per_cm3": {"300 K": 4e+19, "600 K": 1e+20, "900 K": 2e+20}, "seebeck_coefficient_at_that_power_factor_microvolt_per_K": {"300 K": -133, "600 K": -130, "900 K": -133}, "gap_of_these_bands_eV": 2.08}, "ground_state": {"method": "r²SCAN", "program": "our DFT code", "energy_above_hull_meV_per_atom": 0, "magnetic_order_without_4f_moments": "none"}, "notes_on_the_results": {"notes": ["The bands are r²SCAN's, corrected by a fit to HSE06's own levels at 59 k-points. Near the edges the fit misses a point that is left out of it by about 5 meV, on average.", "The bands have a gap of 2.08 eV, against a gap of 1.39 eV in r²SCAN. The 4f electrons of Er are held in the core. That leaves out their moments, which would scatter the carriers, and their levels, which may lie in the gap and trap them.", "Within 0.3 eV of their bottom, the conduction bands have minima at the zone-boundary point k = (0, 1, 0) (one valley). Here k is in the reciprocal axes of the conventional cell. Valleys with a barrier of under 15 meV between them count as one.", "These bands leave out spin–orbit coupling, which our DFT code can't give with the PAW files that we made to hold 4f in the core. It would change the coefficient wherever it splits or moves a band's edge. In VASP's r²SCAN, the bands have a gap of 1.39 eV with it, and a gap of 1.40 eV without.", "A null Seebeck coefficient at one doping is where the Fermi level would lie over 0.5 eV beyond the gap, which wasn't calculated.", "The remaining notes are on the crystal's structure and ground state.", "Learned potentials relaxed some other structures of this formula and put them higher, and DFT didn't calculate them, so one may still be lower."]}, "run_times": {"this_property": ["Our DFT code, r²SCAN single point with band energies, 4 runs (12 atoms, 48 k-points): from 17 s (bands at 5 k-points) to 44 s (bands at 34 k-points) on 4 vCPUs (Intel Xeon), summing to 1.8 min.", "Our DFT code, r²SCAN single point with band energies, 2 runs (12 atoms, 48 k-points, bands at 85 k-points): 12 to 17 s each on 16 vCPUs (Intel Xeon).", "Gaussian-process model of a hybrid's correction to the bands, 3 runs: 1 to 2 s each on 4 vCPUs (AMD EPYC), summing to 4 s.", "Our DFT code, HSE06 single point with band energies, 2 runs (12 atoms, 24 k-points, light settings): 3.0 min (bands at 20 k-points) and 3.9 min (bands at 28 k-points) on 16 vCPUs (Intel Xeon).", "BoltzTraP2, band interpolation and Boltzmann transport (12 atoms, 9 bands, 167 irreducible k-points): 3 s on 4 vCPUs (AMD EPYC).", "BoltzTraP2, band interpolation and search for valleys (12 atoms, 9 bands, 167 irreducible k-points): 2 s on 4 vCPUs (AMD EPYC).", "Together these used 2.1 vCPU-hours."]}}